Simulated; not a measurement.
{"formula": "AlSiS3", "space_group": "P-31m", "property": "band gap under pressure", "method": {"name": "r²SCAN+rVV10, from cells of slightly less and more volume with the shape and atoms relaxed, at 0 K", "program": "dft", "known_error": "In our tests of r²SCAN on nine mostly stiff crystals without moments, the gap's dE/d ln V was on average 1.0 eV from the measured one and its dE/dP 7 meV per GPa, though a soft crystal's error per GPa can be many times that."}, "notes": ["Its molecules, chains or layers are only weakly bound to one another, so the modulus, and any slope per GPa, is rough.", "The remaining notes are on the crystal's structure and ground state.", "The gap in r²SCAN+rVV10 is typically 20 to 30% too narrow, by our tests."], "values": {"gap_slope_with_pressure_meV_per_GPa": -137, "gap_slope_with_log_volume_eV": 3.81, "least_direct_gap_slope_with_log_volume_eV": 3.77, "hydrostatic_bulk_modulus_GPa": 27.9}, "structure": {"cell": {"a": 5.94, "c": 6.411}, "sites": [["Al", "2c", "1/3", "2/3", 0], ["Si", "2e", 0, 0, 0.1718], ["S", "6k", 0.3525, 0, 0.2398]], "relaxed_in": "r²SCAN+rVV10", "starting_structure": "a calculated one from the Alexandria database"}, "ground_state": {"method": "r²SCAN+rVV10", "program": "dft", "energy_above_hull_meV_per_atom": 47, "band_gap_eV": 2.55, "magnetic_order": "none"}, "notes_on_the_results": {"notes": ["With 2% less and more volume (steps of 0.02 in ln V), and the shape and atoms relaxed, the pressure changes by +0.62 and −0.50 GPa, which is a bulk modulus of 27.9 GPa. Each 1% of volume changes a by 0.10% and c by 0.80%.", "The r²SCAN+rVV10 gap changes by −81 meV when squeezed and by +71 meV when stretched, so dE/d ln V is 3.81 eV and dE/dP is −136.7 meV per GPa.", "The least direct gap changes by −80 meV when squeezed and by +70 meV when stretched, so its dE/d ln V is 3.77 eV and its dE/dP is −135.1 meV per GPa.", "The remaining notes are on the crystal's structure and ground state.", "An estimate puts this formula's other structure higher. It rests on a stored DFT result in the DFT code's r²SCAN, shifted by a fit to the scale of the DFT code's r²SCAN+rVV10. Only the shift depends on a structure that a learned potential relaxed."]}, "run_times": {"this_property": ["r²SCAN+rVV10 relaxation in a fixed cell, 5 runs (10 atoms, 294 k-points): from 4 s (1 step) to 11 s (4 steps) on 16 vCPUs (AMD EPYC), summing to 39 s.", "r²SCAN+rVV10 single point with band energies, 3 runs (10 atoms, 4×4×4 k-mesh): from 7 s (bands at 41 k-points) to 11 s (bands at 42 k-points) on 4 vCPUs (AMD EPYC), summing to 28 s.", "Together these used 12 vCPU-minutes."]}}